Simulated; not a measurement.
{"formula": "Sr2MnAs2", "space_group": "Ibam", "property": "phonon spectrum", "method": {"name": "harmonic phonons by finite displacements in r²SCAN+rVV10", "program": "The DFT code for the forces and phonopy 4.13 for the interpolation, with our own scripts for the force constants and sums", "known_error": "In our tests of r²SCAN on magnetic insulators, mostly with a U, the highest optical frequency at Γ, without any longitudinal shift, was typically 1% from the measured one and at worst 35% (17 crystals), and the entropy, which lacks the spins' part, up to 22% too low (4)."}, "notes": ["The force constants are from frozen waves at 6 distinct wavevectors, on a superlattice that is at least 12 Å across.", "Its magnetic state has less symmetry than its space group, as has any distortion that comes with it, which can split modes, and where it makes two kinds of one named point, the softer is listed.", "The LO–TO splitting is from Born charges and ε∞ found by perturbation theory with PBEsol+U, on the crystal as relaxed in PBEsol+U, with a U of 3.9 eV on Mn, so the longitudinal modes and the highest frequency are less sure than the rest.", "The optical frequencies at Γ are without the shift of the longitudinal modes.", "The sums over the modes are given whether or not the crystal survives to each temperature, and leave out anharmonicity, thermal expansion and the spins' part.", "An instability between the calculated wavevectors could be missed, as could a weak one to a uniform strain.", "The Debye temperature is that of a Debye spectrum with the same mean frequency, and can lie far from the usual one, which rests on the sound waves.", "The dispersion's lines are in the reciprocal axes of the conventional cell, and run from Γ up to the wave that doubles the primitive cell. A point with * is interpolated, which is least sure for the lowest branches, and can make a real mode imaginary. At ζ = 0 the longitudinal modes have their shift for that direction. The moments make some equivalent directions unlike. Each line is only one of those, and its indices don't say which.", "Wavevectors q are in the reciprocal axes of the conventional cell. After ≡ comes the shortest equivalent one.", "The remaining notes are on the crystal's structure and ground state.", "Without a U, the gap in r²SCAN+rVV10 of a compound with moments on an open d shell can be several times too narrow.", "r²SCAN+rVV10 can choose the wrong magnetic order, or give one to a crystal that really has none."], "structure": {"cell": {"a": 6.72, "b": 12.798, "c": 6.26}, "sites": [["Sr", "8j", 0.1847, 0.3575, 0], ["Mn", "4a", 0, 0, 0.25], ["As", "8j", 0.2134, 0.1117, 0]], "relaxed_in": "r²SCAN+rVV10", "starting_structure": "a calculated one, made by putting other elements into a structure from the Materials Project or the Crystallography Open Database and relaxing it with the learned potential PET-OMat"}, "values": {"has_imaginary_modes": false, "highest_frequency_cm-1": 240, "optical_frequencies_at_gamma_cm-1": [82, 87, 91, 97, 97, 102, 109, 110, 113, 116, 116, 119, 120, 121, 123, 137, 148, 151, 153, 165, 186, 199, 203, 205, 224, 227, 231], "highest_longitudinal_frequency_at_gamma_cm-1": 239, "frequencies_at_zone_boundary_cm-1": {"q = (0, 0, 1) ≡ (0, 1, 0)": [41, 44, 54, 75, 78, 81, 98, 98, 99, 101, 115, 117, 120, 122, 122, 124, 128, 130, 134, 140, 142, 144, 167, 196, 198, 204, 204, 231, 232, 236], "q = (1/2, 1/2, 0)": [50, 53, 62, 65, 70, 80, 90, 92, 101, 107, 107, 114, 117, 123, 125, 128, 137, 137, 137, 139, 154, 155, 165, 197, 197, 204, 206, 222, 236, 238], "q = (1/2, 0, 1/2)": [61, 61, 71, 71, 86, 86, 88, 88, 94, 94, 108, 108, 118, 118, 129, 129, 139, 139, 142, 143, 154, 154, 184, 184, 209, 209, 219, 219, 227, 227], "q = (0, 1/2, 1/2)": [65, 65, 72, 72, 84, 84, 95, 96, 99, 99, 111, 111, 119, 119, 128, 128, 129, 129, 139, 139, 147, 147, 180, 181, 207, 207, 219, 220, 229, 230]}, "dispersion_cm-1": {"(ζ, 0, 0)": {"ζ = 0": [0, 0, 0, 82, 87, 91, 97, 97, 102, 109, 110, 113, 116, 119, 120, 121, 123, 134, 137, 148, 151, 165, 174, 186, 199, 203, 205, 224, 231, 239], "ζ = 1/2*": [50, 55, 60, 61, 74, 84, 85, 87, 96, 111, 115, 117, 117, 118, 124, 129, 133, 136, 137, 150, 150, 153, 165, 197, 198, 204, 206, 223, 236, 238], "ζ = 1": [41, 44, 54, 75, 78, 81, 98, 98, 99, 101, 115, 117, 120, 122, 122, 124, 128, 130, 134, 140, 142, 144, 167, 196, 198, 204, 204, 231, 232, 236]}, "(0, ζ, 0)": {"ζ = 0": [0, 0, 0, 82, 87, 91, 97, 97, 105, 109, 110, 114, 116, 116, 119, 120, 121, 123, 137, 148, 153, 165, 175, 186, 199, 203, 205, 227, 231, 238], "ζ = 1/2*": [29, 29, 56, 64, 84, 88, 88, 102, 104, 107, 108, 117, 117, 122, 122, 123, 124, 126, 133, 141, 148, 162, 166, 193, 198, 203, 205, 230, 231, 237], "ζ = 1": [41, 44, 54, 75, 78, 81, 98, 98, 99, 101, 115, 117, 120, 122, 122, 124, 128, 130, 134, 140, 142, 144, 167, 196, 198, 204, 204, 231, 232, 236]}, "(0, 0, ζ)": {"ζ = 0": [0, 0, 0, 82, 87, 91, 97, 97, 102, 109, 110, 113, 116, 116, 119, 120, 123, 137, 145, 148, 151, 153, 165, 186, 199, 205, 224, 227, 230, 231], "ζ = 1/2*": [55, 61, 81, 81, 82, 85, 89, 98, 98, 104, 107, 110, 111, 125, 128, 129, 129, 134, 138, 139, 143, 148, 179, 183, 207, 207, 219, 223, 226, 230], "ζ = 1": [41, 44, 54, 75, 78, 81, 98, 98, 99, 101, 115, 117, 120, 122, 122, 124, 128, 130, 134, 140, 142, 144, 167, 196, 198, 204, 204, 231, 232, 236]}}, "density_of_states": {"bin_width_cm-1": 20, "percent_of_modes": [0, 1, 5, 10, 13, 15, 19, 10, 3, 5, 9, 10]}, "mean_frequency_cm-1": 134, "mean_frequency_by_element_cm-1": {"Sr": 109, "Mn": 176, "As": 138}, "debye_temperature_of_the_mean_frequency_K": 257, "widest_gap_cm-1": 0, "zero_point_energy_meV_per_atom": 24.9, "vibrational_free_energy_meV_per_atom": {"50 K": 24, "100 K": 19, "200 K": -4, "298 K": -39, "600 K": -189, "1000 K": -448}, "vibrational_entropy_J_per_K_mol_atoms": {"50 K": 4.8, "100 K": 14.6, "200 K": 29.1, "298 K": 38.5, "600 K": 55.6, "1000 K": 68.2}, "isochoric_heat_capacity_J_per_K_mol_atoms": {"50 K": 9.6, "100 K": 18.3, "200 K": 22.9, "298 K": 24.0, "600 K": 24.7, "1000 K": 24.9}, "isochoric_specific_heat_at_298_K_J_per_g_K": 0.315, "mean_on_site_force_constant_N_per_m": {"Sr": 68, "Mn": 111, "As": 95}, "rms_displacement_along_one_axis_at_298_K_Å": {"Sr": 0.105, "Mn": 0.096, "As": 0.099}, "rms_displacement_along_one_axis_at_0_K_Å": {"Sr": 0.045, "Mn": 0.046, "As": 0.044}, "rms_displacement_by_axis_at_298_K_Å": {"Sr": {"a": 0.111, "b": 0.104, "c": 0.099}, "Mn": {"a": 0.094, "b": 0.101, "c": 0.094}, "As": {"a": 0.108, "b": 0.098, "c": 0.09}}}, "ground_state": {"method": "r²SCAN+rVV10", "program": "dft", "energy_above_hull_meV_per_atom": 0, "magnetic_order": "antiferromagnetic"}, "notes_on_the_results": {"notes": ["The zone's boundary is listed only where a wave doubles the cell. The softest mode there has 49% of its kinetic energy on As, 35% on Sr and 16% on Mn, and moves the atoms mostly along a.", "The spectrum has no gap wider than 6 cm⁻¹.", "The forces are those of its calculated antiferromagnetic order at 0 K."]}, "run_times": {"this_property": ["r²SCAN+rVV10 single point, 82 runs (spin-polarised): from 25 s (20 atoms, 64 k-points) to 81 s (40 atoms, 32 k-points) on 16 vCPUs (AMD EPYC), summing to 75 min.", "PBEsol+U single point (20 atoms, 25 k-points, spin-polarised): 24 s on 4 vCPUs (AMD EPYC).", "PBEsol+U single point (20 atoms, 100 k-points, spin-polarised): 24 s on 16 vCPUs (AMD EPYC).", "PBEsol+U relaxation (20 atoms, 25 k-points, spin-polarised, 6 steps): 19 s on 16 vCPUs (AMD EPYC).", "PBEsol+U single point with band energies, 3 runs (20 atoms, 100 k-points, spin-polarised): from 22 s (bands at 10 k-points) to 49 s (bands at 64 k-points) on 16 vCPUs (AMD EPYC), summing to 94 s.", "PBEsol+U DFPT permittivity and Born charges with their ground state (20 atoms, 60 k-points, further k-points of its own for the field's response, spin-polarised): 3.3 min on 16 vCPUs (AMD EPYC).", "phonopy, phonon spectrum and thermal properties from given force constants (10 atoms): 3 s on 4 vCPUs (AMD EPYC).", "phonopy, phonon density of states from given force constants (10 atoms): 3 s on 4 vCPUs (AMD EPYC).", "phonopy, phonon dispersion from given force constants (10 atoms): 2 s on 4 vCPUs (AMD EPYC).", "Together these used 21 vCPU-hours."]}}